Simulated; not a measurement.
{"formula": "TeO3", "space_group": "R-3c", "property": "point defect", "of": {"defect": "As on Te's site"}, "method": {"name": "DD-RSH-CAM supercell at one k-point, with the atoms held where r²SCAN left them after a search in PBEsol, and corrected for its size", "program": "VASP 6.6.1, with our DFT code for the band gap and the permittivities, and pydefect 0.10.1 for the correction", "known_error": "Four deep acceptors' levels were 0.4 to 1.2 eV deeper than measured."}, "notes": ["Charges from +3 to −1 were calculated, in a supercell of 64 atoms whose images lie 9.9 Å apart. There, at one mean-value k-point, away from Γ, VASP relaxed 15 defect structures with PBEsol, and then, with r²SCAN, the best at each charge that the defect held. A relaxation stops, often at its first step in the second functional, once it is predicted to gain under 4 meV more in the first or 8 meV in the second, and that gain is counted. One that runs out of steps may have up to 50 meV left. The size correction (after Kumagai and Oba) uses a static permittivity of 11.6 to 14.7 by axis.", "Only the nearest neighbours are listed, so longer bonds may be left out.", "In our tests on nine oxides of Zn, Cd or main-group metals, DD-RSH-CAM's gap was always wider than the measured one, by 0.7 eV on average. So this gap may be too wide, and levels may lie nearer one edge or both than is given.", "The remaining notes are on the crystal's structure and ground state.", "The gap in r²SCAN is typically 20 to 30% too narrow, by our tests."], "caution": "Some of these results are doubtful; see the notes after them.", "values": {"host_band_gap_eV": 4.06, "stable_charges": null, "transition_levels": [{"charges": "+2/0", "above_valence_band_eV": null, "below_conduction_band_eV": null}, {"charges": "0/-1", "above_valence_band_eV": 2.21, "below_conduction_band_eV": 1.85}]}, "structure": {"cell": {"a": 4.945, "c": 13.079}, "sites": [["Te", "6b", 0, 0, 0], ["O", "18e", 0.3644, 0, 0.25]], "relaxed_in": "r²SCAN", "starting_structure": "a measured one from the Crystallography Open Database"}, "ground_state": {"method": "r²SCAN", "program": "our DFT code", "energy_above_hull_meV_per_atom": 0, "magnetic_order": "none"}, "notes_on_the_results": {"notes": ["VASP then ran DD-RSH-CAM on six of the defect's structures and on the perfect cell, with the atoms held. Those are the states that were stable in r²SCAN or might become so, and the hybrid hasn't tested any other charge. The valence-band top is the perfect cell's highest level, moved by r²SCAN's step from its k-point to the true top, and the gap of 4.1 eV is DD-RSH-CAM's by our DFT code. These values leave out spin–orbit coupling, which hardly changes the ground state's gap. DD-RSH-CAM's share of exact exchange falls from 100% at short range to 22% at long range, which is the inverse of the crystal's electronic permittivity, and is half way between at 0.3 Å.", "The study in r²SCAN has these doubts. The closed shell at a charge of +1 came out unstable beside a stable open one, from whose structure it wasn't started. So a lower form or spin of it may have been missed, and its energy and levels aren't settled. The hybrid ran only on its structures, so a level beside a charge of +1 isn't settled here either.", "As the Fermi level rises through the gap, the defect's charge seems to go from +2 to 0, then −1. (+2/0) isn't settled, and came out 1.74 eV above the valence-band top and 2.32 eV below the conduction-band bottom. It takes more than one electron at once (negative U), and there the charge +1 lies 0.38 eV higher. (0/−1) lies 2.21 eV above the valence-band top and 1.85 eV below the conduction-band bottom.", "Counting from the valence-band top, the study from r²SCAN's energies, in HSE06's gap of 2.9 eV, has (+3/+2) at 0.17 eV; (+2/0) at 0.94 eV; (0/−1) at 1.18 eV. That puts (+3/+2) 2.76 eV, (+2/0) 1.99 eV and (0/−1) 1.75 eV below HSE06's conduction-band bottom. Not all of that study's levels are settled.", "At a charge of −1, it has 6 O at 1.84 Å, where Te had 6 O at 1.92 Å. At a charge of 0, with one unpaired electron and 81% of the atoms' spin on one O, it has 6 O at 1.78 to 1.95 Å, where Te had 6 O at 1.92 Å. At a charge of +2, with one unpaired electron and 90% of the atoms' spin on two O, it has 5 O at 1.70 to 1.90 Å, where Te had 6 O at 1.92 Å, and lies 0.5 Å off the site, and one O atom has moved 1.2 Å off its site.", "At a charge of +2, DD-RSH-CAM leaves a force of 3.3 eV/Å, net of any in the perfect cell, on an atom, so that state might gain up to some tenths of an eV by relaxing."]}, "run_times": {"this_property": ["Our DFT code, r²SCAN DFPT permittivity and Born charges with their ground state (8 atoms, 196 k-points, 196-point k-mesh for the density and further k-points of its own for the field's response): 12 s on 16 vCPUs (AMD EPYC).", "Our DFT code, RPA@r²SCAN dielectric matrix at one q-point with its ground state (8 atoms, 9 k-points, 829 empty bands, 150 eV screening cutoff): 11 s on 4 vCPUs (AMD EPYC).", "Our DFT code, DD-RSH-CAM single point (8 atoms, 100 k-points): 12 s on 16 vCPUs (AMD EPYC).", "Our DFT code, DD-RSH-CAM's screened stand-in single point with band energies (8 atoms, 100 k-points, bands at 2 k-points): 20 s on 16 vCPUs (AMD EPYC).", "Our DFT code, r²SCAN single point (8 atoms, 100 k-points): 5 s on 4 vCPUs (AMD EPYC).", "Our DFT code, HSE06 single point with band energies (8 atoms, 100 k-points, bands at 2 k-points): 22 s on 16 vCPUs (AMD EPYC).", "Our DFT code, r²SCAN single point with band energies (8 atoms, 6×6×6 k-mesh, bands at 4 k-points): 5 s on 4 vCPUs (AMD EPYC).", "Our DFT code, r²SCAN DFPT Γ-point phonons, permittivity and Born charges with their ground state (8 atoms, 196 k-points, 196-point k-mesh for the density and further k-points of its own for the field's response): 22 s on 16 vCPUs (AMD EPYC).", "pydefect, finite-size charge corrections, 27 runs: 2 to 3 s each on 4 vCPUs (AMD EPYC), summing to 65 s.", "Its runs, timed or not, include those on the perfect crystal, and the semilocal search for the defect's structures."]}}